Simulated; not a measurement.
{"formula": "Mg4Pd2Cu", "space_group": "R-3m", "property": "relaxed structure and formation energy", "method": {"name": "r²SCAN", "program": "dft", "known_error": "On alloys and other crystals with few anions or none in our tests, it missed measured formation enthalpies by 0.05 eV per atom and volumes by 1.5% on average. Its competing phases and elements may have used any of our builds. Put on one zero, their energies agreed within 0.13 meV per atom in nine of ten, but about one magnetic run in fifty ended in another state."}, "notes": ["A learned potential took the relaxation's first steps, and DFT finished it. No distortion of lower symmetry was looked for, except any that an order of spins or orbitals brings, so the crystal may be unstable against one.", "The hull is built from a list of measured and predicted phases of these elements, in the same method. Most of those were relaxed by a learned potential and then loosely by DFT, which in a few left the potential's cell as it was.", "In our tests the cohesive energies of 22 transition metals missed by 0.4 eV per atom on average, and a compound carries its elements' errors in proportion.", "The states at the Fermi level are averaged over about 0.1 eV.", "A label such as Mg1 counts that element's sites, in the structure's order.", "The formation energy is relative to hcp Mg, fcc Pd (ferromagnetic in r²SCAN, unlike the real metal; the moments lower that metal by about 10 meV per Pd atom) and fcc Cu.", "Our list of phases has no other structure of this formula, so none was compared."], "structure": {"cell": {"a": 4.471, "c": 21.179}, "sites": [["Mg", "6c", 0, 0, 0.129], ["Mg", "6c", 0, 0, 0.3829], ["Pd", "6c", 0, 0, 0.2577], ["Cu", "3a", 0, 0, 0]], "relaxed_in": "r²SCAN", "before_relaxation": {"source": "a calculated one from the Alexandria database", "space_group": "R-3m", "cell": {"a": 4.515, "c": 21.372}, "sites": [["Mg", "6c", 0, 0, 0.1287], ["Mg", "6c", 0, 0, 0.3826], ["Pd", "6c", 0, 0, 0.2568], ["Cu", "3a", 0, 0, 0]]}}, "values": {"formation_energy_eV_per_atom": -0.409, "energy_above_hull_meV_per_atom": 60, "cohesive_energy_eV_per_atom": 3.11, "band_gap_eV": 0.0, "states_at_fermi_level_per_eV_per_atom": 0.37, "unenhanced_sommerfeld_coefficient_mJ_per_K2_per_mol_of_atoms": 0.88, "density_g_per_cm3": 5.08, "volume_Å3_per_atom": 17.46, "magnetic_order": "none", "dimensions_of_bonding": 3, "is_polar": false, "nearest_neighbours_Å": {"Mg–Pd": 2.64, "Mg–Cu": 2.73}, "neighbours": {"Mg1": "4 Pd (1 at 2.72 and 3 at 2.82 Å), 1 Cu at 2.73 Å and 6 Mg (3 at 3.03 and 3 at 3.08 Å)", "Mg2": "4 Pd (3 at 2.64 and 1 at 2.65 Å), 3 Cu at 2.79 Å and 3 Mg at 3.08 Å", "Pd": "8 Mg at 2.64 to 2.82 Å and 3 Cu at 3.04 Å", "Cu": "8 Mg (2 at 2.73 and 6 at 2.79 Å) and 6 Pd at 3.04 Å"}, "lowest_mixture_of_other_formulas": [{"formula": "Mg2Pd", "space_group": "Fd-3m", "share_of_atoms": 0.643, "formation_energy_eV_per_atom": -0.528, "structure_is_from": "the Materials Project"}, {"formula": "MgCu2", "space_group": "Fd-3m", "share_of_atoms": 0.214, "formation_energy_eV_per_atom": -0.126, "structure_is_from": "the Materials Project"}, {"formula": "MgPd", "space_group": "Pm-3m", "share_of_atoms": 0.143, "formation_energy_eV_per_atom": -0.717, "structure_is_from": "the Materials Project"}], "energy_above_that_mixture_meV_per_atom": 60}, "notes_on_the_results": {"notes": ["No lower state came from starting with parallel spins."]}, "run_times": {"relaxation_and_ground_state": ["The learned potential PET-MAD, first guess at the structure, which DFT may not use (7 atoms): 11 s on 4 vCPUs (AMD EPYC).", "r²SCAN single point, 5 runs (7 atoms): from 5 s (256 k-points, light settings) to 12 s (864 k-points) on 4 vCPUs (AMD EPYC), summing to 43 s.", "r²SCAN relaxation (7 atoms, 338 k-points, 4 steps): 10 s on 4 vCPUs (AMD EPYC).", "r²SCAN relaxation (7 atoms, 864 k-points, 4 steps): 8 s on 16 vCPUs (AMD EPYC).", "r²SCAN single point with band energies (7 atoms, 392 k-points, bands at 213 k-points): 17 s on 4 vCPUs (AMD EPYC).", "Together these used 7.5 vCPU-minutes."]}}